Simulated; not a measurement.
{"formula": "CsFe(SO4)2", "space_group": "P-3m1", "property": "magnetic ordering temperature, exchange couplings and magnons", "method": {"name": "r²SCAN+U (U = 2.5 eV on Fe) fit to collinear orders' energies, with a classical Monte Carlo", "program": "The DFT code and UppASD 6.0.2", "known_error": "On oxides and fluorides with a U it was mostly too low, and came within a quarter of the measured ordering temperature for 7 of 9 in our first test but only 1 of 11 in a second, where it gave 0.1 to 2 times the measured one, and it was far too high for a ferromagnetic iodide."}, "notes": ["These values belong to the calculated collinear order, which may well not be the real one, and another order would have others.", "The couplings are from the energies of collinear orders, with the relaxed crystal held. 6 runs were made, in cells of up to 24 atoms. The k-meshes have 24 to 36 points.", "The model leaves out anisotropy, which can hold a collinear order against a small gain.", "The Curie–Weiss temperature is much rougher than an ordering temperature, and can have the wrong sign where couplings compete.", "A coupling's neighbours are the number of such pairs that an atom of its first site has, on average.", "With the same couplings, quantum spins S would have mean-field and Curie–Weiss temperatures (S + 1)/S times as large as these classical ones.", "With a U the couplings and magnons may still be too strong. Classical spins order too low, which can hide that in the temperature.", "The remaining notes are on the crystal's structure and ground state.", "In our tests on oxides, the gap in r²SCAN with a U missed measured ones by 0.5 eV on average, and was about as often too wide as too narrow.", "r²SCAN+U can choose the wrong magnetic order, or give one to a crystal that really has none."], "caution": "Some of these results are doubtful; see the notes after them.", "values": {"neel_temperature_K": null, "mean_field_temperature_K": null, "curie_weiss_temperature_K": -61, "model_keeps_the_order": false, "magnon_bandwidth_meV": null, "mean_spins_with_what_they_induce_μB": {"Fe": 5.0}, "chief_couplings": [{"pair": "Fe–Fe", "distance_Å": 5.16, "neighbours": 6, "spins": "67% opposed", "J_meV": -2.62}, {"pair": "Fe–Fe", "distance_Å": 8.5, "neighbours": 2, "spins": "parallel", "J_meV": -0.01}]}, "structure": {"cell": {"a": 5.165, "c": 8.5}, "sites": [["Cs", "1a", 0, 0, 0], ["Fe", "1b", 0, 0, 0.5], ["S", "2d", "1/3", "2/3", 0.3003], ["O", "2d", "1/3", "2/3", 0.1296], ["O", "6i", 0.1775, 0.8225, 0.3588]], "relaxed_in": "r²SCAN+U (U = 2.5 eV on Fe)", "starting_structure": "a calculated one from the Materials Cloud three-dimensional crystals database, as copied in the data set Massive Atomic Diversity"}, "ground_state": {"method": "r²SCAN+U", "program": "dft", "energy_above_hull_meV_per_atom": 28, "magnetic_order": "antiferromagnetic"}, "notes_on_the_results": {"notes": ["They are fitted to E = −Σ J e·e over pairs of unit vectors, so a positive J favours parallel spins. There are 2 couplings, out to 8.5 Å, which take in those of longer bonds. The fit misses the energies by 0.00 meV per spin, where those energies span 10 meV per spin.", "All of one atom's couplings add up to: Fe +5.22 meV. In such a sum each counts as positive where it favours this order. In the model, parallel spins lie 10 meV per spin above this order, with the structure held.", "Cooled in UppASD, the model ends in a spiral or canted state, 1.3 meV per spin below this order. That gain is 33.7% of the cooled state's energy. In that state the Fe–Fe pairs at 5.16 Å that are parallel in this order have a mean cosine of −0.50, and the Fe–Fe pairs at 5.16 Å that are opposed in this order have a mean cosine of −0.50.", "In a classical Monte Carlo (UppASD) the cooled state orders at 10.0 K, against 30 K in mean field. Since that state isn't the collinear order that was calculated, neither of its temperatures is given as a value. In one direction its order has next to no stiffness, since its layers or chains are hardly coupled or since couplings cancel, and a lone layer or chain of such spins never quite orders. So the Monte Carlo's figure is only an estimate: the temperature at which the order spreads across the finite sample that was simulated, or across one of its layers. Whether and where the real crystal orders would depend on its anisotropy and on quantum fluctuations, which are left out.", "The remaining notes are on the crystal's structure and ground state.", "The crystal lies 28 meV per atom above another structure of this formula, one from the Materials Project in space group P-3.", "A non-collinear magnetic order, of which none was calculated, is likely to be lower."]}, "run_times": {"this_property": ["r²SCAN+U single point, 6 runs (24 atoms, spin-polarised): from 15 s to 21 s (both of those: 24 k-points) on 4 vCPUs (AMD EPYC), summing to 1.7 min.", "UppASD, classical Heisenberg Monte Carlo temperature scan with the model's ground state (2 spins and 8 couplings per cell, supercells of some thousands of spins): 29 s on 16 vCPUs (Intel Xeon).", "Together these used 15 vCPU-minutes."]}}